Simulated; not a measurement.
{"formula": "Ti2V4Ga3C3", "space_group": "C2/c", "property": "relaxed structure and formation energy", "method": {"name": "r²SCAN", "program": "dft", "known_error": "On alloys and other crystals with few anions or none in our tests, it missed measured formation enthalpies by 0.05 eV per atom and volumes by 1.5% on average. Its competing phases and elements may have used any of our builds. Put on one zero, their energies agreed within 0.13 meV per atom in nine of ten, but about one magnetic run in fifty ended in another state."}, "notes": ["A learned potential took the relaxation's first steps, and DFT finished it. No distortion of lower symmetry was looked for, except any that an order of spins or orbitals brings, so the crystal may be unstable against one.", "The hull is built from a list of measured and predicted phases of these elements, in the same method. Most of those were relaxed by a learned potential and then loosely by DFT, which in a few left the potential's cell as it was.", "In our tests the cohesive energies of 22 transition metals missed by 0.4 eV per atom on average, and a compound carries its elements' errors in proportion.", "The states at the Fermi level are averaged over about 0.1 eV.", "A label such as V1 counts that element's sites, in the structure's order.", "The formation energy is relative to ω-Ti (lower in r²SCAN than its usual form), bcc V, α-Ga and graphite.", "Our list of phases has no other structure of this formula, so none was compared."], "structure": {"cell": {"a": 8.862, "b": 5.118, "c": 13.322, "beta": 102.91}, "sites": [["Ti", "8f", 0.0497, 0.0818, 0.9053], ["V", "8f", 0.1109, 0.4126, 0.0828], ["V", "8f", 0.2243, 0.4186, 0.4172], ["Ga", "4e", 0, 0.55, 0.25], ["Ga", "8f", 0.1839, 0.0998, 0.2511], ["C", "4c", 0.25, 0.25, 0], ["C", "8f", 0.0846, 0.2535, 0.5]], "relaxed_in": "r²SCAN", "before_relaxation": {"source": "a calculated one from the Open Quantum Materials Database", "space_group": "C2/c", "cell": {"a": 8.897, "b": 5.141, "c": 13.396, "beta": 102.87}, "sites": [["Ti", "8f", 0.0503, 0.0817, 0.9066], ["V", "8f", 0.1108, 0.413, 0.0826], ["V", "8f", 0.2243, 0.4187, 0.4174], ["Ga", "4e", 0, 0.5577, 0.25], ["Ga", "8f", 0.1805, 0.0977, 0.251], ["C", "4c", 0.25, 0.25, 0], ["C", "8f", 0.0848, 0.2541, 0.5]]}}, "values": {"formation_energy_eV_per_atom": -0.69, "energy_above_hull_meV_per_atom": 0, "cohesive_energy_eV_per_atom": 5.64, "band_gap_eV": 0.0, "states_at_fermi_level_per_eV_per_atom": 0.43, "unenhanced_sommerfeld_coefficient_mJ_per_K2_per_mol_of_atoms": 1.02, "density_g_per_cm3": 6.14, "volume_Å3_per_atom": 12.27, "magnetic_order": "none", "dimensions_of_bonding": 3, "is_polar": false, "nearest_neighbours_Å": {"V–C": 2.01, "Ti–C": 2.11, "V–Ga": 2.71}, "neighbours": {"Ti": "3 C (2 at 2.11 and 1 at 2.12 Å), 3 Ga (1 at 2.75 and 2 at 2.76 Å), 8 V at 2.86 to 2.98 Å and 1 Ti at 2.97 Å", "V1 and V2": "3 C at 2.01 to 2.02 Å, 3 Ga at 2.71 to 2.72 Å, 5 V at 2.76 to 2.97 Å and 4 Ti at 2.86 to 2.98 Å", "Ga1 and Ga2": "4 V at 2.71 to 2.72 Å, 2 Ti at 2.75 to 2.76 Å and 6 Ga (4 at 2.82 and 2 at 3.25 Å)", "C1 and C2": "4 V at 2.01 to 2.02 Å and 2 Ti at 2.11 to 2.12 Å [CV₄Ti₂ octahedron, angles 86 to 95°]"}, "lowest_mixture_of_other_formulas": [{"formula": "V2GaC", "space_group": "P6_3/mmc", "share_of_atoms": 0.667, "formation_energy_eV_per_atom": -0.586, "structure_is_from": "the Materials Project"}, {"formula": "Ti2GaC", "space_group": "P6_3/mmc", "share_of_atoms": 0.333, "formation_energy_eV_per_atom": -0.852, "structure_is_from": "the Materials Project"}], "energy_above_that_mixture_meV_per_atom": -15}, "notes_on_the_results": {"notes": ["Through its 3 C, Ti shares edges with 1 Ti and 2 V, and corners with 1 Ti (Ti–C–Ti 180°) and 8 V. Through its 3 C, each V shares edges with 1 Ti and 2 V, and corners with 4 Ti and 5 V (V–C–V 93 to 180°). That count leaves out Ga.", "No lower state came from starting with parallel or opposed spins."]}, "run_times": {"relaxation_and_ground_state": ["The learned potential PET-OMat, first guess at the structure, which DFT may not use (24 atoms): 8 s on 4 vCPUs (Intel Xeon).", "r²SCAN single point (24 atoms, 36 k-points, spin-polarised): 32 s on 4 vCPUs (AMD EPYC).", "r²SCAN single point, 11 runs: from 11 s (24 atoms, 120 k-points, light settings) to 35 s (48 atoms, 60 k-points, spin-polarised, light settings) on 16 vCPUs (AMD EPYC), summing to 4.1 min.", "r²SCAN relaxation (24 atoms, 144 k-points, 6 steps): 20 s on 16 vCPUs (AMD EPYC).", "r²SCAN single point with band energies (24 atoms, 160 k-points, bands at 203 k-points): 42 s on 16 vCPUs (AMD EPYC).", "Together these used 85 vCPU-minutes."]}}